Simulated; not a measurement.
{"formula": "BaCaAg2", "space_group": "P4/mmm", "property": "optical response and colour of a metal", "method": {"name": "r²SCAN", "program": "dft", "known_error": "In our tests on 21 metals, its reflectance near 633 nm missed the measured one by 4 percentage points in the median, but by 19 to 28 in copper, TiN and AuAl₂, and in an earlier test by 38 in VN."}, "notes": ["The spectrum is that of independent particles, without local fields or spin–orbit coupling. The free electrons' damping isn't calculated, but taken as 0.1 eV. The transitions between bands are smeared by 0.1 eV, and their lifetimes, which would smooth peaks and dips, are left out.", "A reflectance is a flat surface's at normal incidence, and the colour is that of its mirror reflection in daylight. They and ε are means over polarisations. The film is free-standing and has that mean ε, and the sunlight is AM1.5G. The sphere is far smaller than the wavelength, and a value for a range is a mean over photon energy.", "r²SCAN puts the filled d bands of Ag too high, so any transitions from them begin too low, in a true metal by some tenths of an eV.", "The lowest plasmon is taken as the first energy at which ε₁ rises through zero with an ε₂ under 2, or under 5 if that zero is sharp. The strongest peak of energy loss can lie far higher."], "values": {"unscreened_plasma_energy_of_free_electrons_eV": 4.43, "polarisation_of_plasmon_and_onset": "none, as they are those of the mean ε", "lowest_plasmon_eV": 6.93, "interband_onset_eV": null, "reflectance_percent": {"450 nm": 54, "550 nm": 46, "633 nm": 43, "650 nm": 42}, "permittivity_at_633_nm": {"ε1": 0.96, "ε2": 11}, "interband_ε2": {"0.5 eV": 42, "0.75 eV": 26, "1 eV": 14, "1.25 eV": 5.6, "1.5 eV": 4.3, "2 eV": 11, "3 eV": 7.0, "5 eV": 3.3}, "colour_CIELAB": {"L*": 74, "a*": 0, "b*": -9, "C*": 9}, "sunlight_absorbed_by_an_opaque_piece_percent": 41, "daylight_through_a_10_nm_film_percent": 35, "width_of_hyperbolic_range_eV": 0.0, "absorption_of_a_small_sphere_in_water_um2_per_um3": {"400 to 700 nm": 25, "700 to 1350 nm": 13}, "mean_interband_ε2_from_800_to_2500_nm": 16}, "structure": {"cell": {"a": 3.921, "c": 7.622}, "sites": [["Ba", "1a", 0, 0, 0], ["Ca", "1b", 0, 0, 0.5], ["Ag", "2h", 0.5, 0.5, 0.2999]], "relaxed_in": "r²SCAN", "starting_structure": "a calculated one from the Alexandria database"}, "ground_state": {"method": "r²SCAN", "program": "dft", "energy_above_hull_meV_per_atom": 34, "magnetic_order": "none"}, "notes_on_the_results": {"notes": ["The free electrons' plasma energy is 4.43 eV (4.4 across c and 4.5 along c). The mean ε₁ first rises through zero at 1.62 eV, but with an ε₂ of 6.3 that is too damped to count as a plasmon. The lowest zero that is sharp, or has little loss, is the plasmon at 6.93 eV. By axis, the lowest plasmons are: 7.07 eV (a zero at 1.59 eV is too damped) across c and 6.60 eV (a zero at 1.66 eV is too damped) along c.", "Up to 8 eV, the mean ε₂ of the transitions between bands has local peaks of 14 at 2.4 eV and 3.7 at 5.4 eV. It is already over 1 at 0.3 eV, the lowest energy that is looked at, so no onset is given. A clear window, in which it stays under 1 just above the plasmon, is looked for only where the plasmon lies under 5 eV.", "At 633 nm, by axis, ε is −0.47 + 11i across c and 3.8 + 11i along c. Depending on the polarisation, it reflects 45% across c and 39% along c, a contrast of 6 points.", "Between 0.5 and 5 eV, a small sphere of it in water absorbs with its most prominent peak at 3.54 eV, where its cross-section for each volume is 110 μm² per μm³ and ε is −3.6 + 3.1i for the polarisation that absorbs most. The sphere's plasmon needs ε₁ near −3.5 and a small ε₂.", "From 4.32 eV to 5.68 eV, ε₁ is negative for one polarisation and positive for another, and that is the widest of several such stretches. But to count as hyperbolic it has to be larger in size than ε₂ in both, and no such range is 0.05 eV wide. Within that stretch it comes nearest at 5.04 eV, where ε is 0.77 + 3.4i across c and −0.65 + 3.0i along c."]}, "run_times": {"this_property": ["r²SCAN single point with independent-particle optics (4 atoms, 486 k-points, 74 bands, k·p interpolation between the k-points): 48 s on 4 vCPUs (AMD EPYC)."]}}